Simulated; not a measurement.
{"formula": "ZnPtF6", "space_group": "P-31c", "property": "Bader charges", "method": {"name": "r²SCAN, with Bader's analysis of the density", "program": "our DFT code", "known_error": "In our tests on over 100 crystals, our DFT code's and VASP's mean charges of an element differed by 0.01 e in the median, and by about 0.3 e at most, in perchlorates, where our DFT code's match a calculation with all the electrons."}, "notes": ["A Bader charge is not an oxidation state: in a salt it's usually smaller, and in an alloy it also counts how the atoms share the space.", "Our own script averages the atoms' charges, and gives any maximum of the density on a bond between two like atoms of a non-metal or metalloid to those atoms.", "The values leave out spin–orbit coupling.", "The remaining notes are on the crystal's structure and ground state.", "In our tests on compounds of Rh, Ir, Pd, Pt or Au with oxygen or a halogen, the gap in r²SCAN was typically 30 to 50% narrower than HSE06's, which may itself be too wide.", "With spin–orbit coupling a gap in r²SCAN is usually too narrow, so it needn't be nearer the real one than the gap without."], "caution": "The crystal's structure or ground state is in some doubt; see the notes after the results.", "values": {"mean_charges_e": {"Zn": 1.58, "Pt": 2.07, "F": -0.61}, "mean_basin_volumes_Å3": {"Zn": 8.4, "Pt": 12.0, "F": 12.8}}, "structure": {"cell": {"a": 4.908, "c": 9.3}, "sites": [["Zn", "2c", "1/3", "2/3", 0.25], ["Pt", "2b", 0, 0, 0], ["F", "12i", 0.0086, 0.3262, 0.1223]], "relaxed_in": "r²SCAN", "starting_structure": "a calculated one from the Alexandria database"}, "ground_state": {"method": "r²SCAN", "program": "our DFT code", "energy_above_hull_meV_per_atom": 5, "magnetic_order": "none"}, "notes_on_the_results": {"notes": ["The remaining notes are on the crystal's structure and ground state.", "The crystal lies 5 meV per atom above another structure of this formula, a measured one (COD 1536605) in space group R-3."]}, "run_times": {"this_property": ["Our DFT code, r²SCAN single point with Bader charges (16 atoms, 256 k-points): 16 s on 4 vCPUs (AMD EPYC)."]}}